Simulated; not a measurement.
{"formula": "Y2Co2SnC", "space_group": "Immm", "property": "Bader charges", "method": {"name": "r²SCAN, with Bader's analysis of the density", "program": "our DFT code", "known_error": "In our tests on over 100 crystals, our DFT code's and VASP's mean charges of an element differed by 0.01 e in the median, and by about 0.3 e at most, in perchlorates, where our DFT code's match a calculation with all the electrons."}, "notes": ["A Bader charge is not an oxidation state: in a salt it's usually smaller, and in an alloy it also counts how the atoms share the space.", "Our own script averages the atoms' charges, and gives any maximum of the density on a bond between two like atoms of a non-metal or metalloid to those atoms.", "Electrons between the atoms, as in an electride, count as an atom's unless the density has a maximum there.", "The values leave out spin–orbit coupling.", "The remaining notes are on the crystal's structure and ground state.", "r²SCAN puts the magnetic metals Cr, Fe and Co too low in energy beside many of their compounds, so one that has been made can seem unstable, most of all where that element is among its competing phases."], "structure": {"cell": {"a": 4.136, "b": 6.23, "c": 8.435}, "sites": [["Y", "4i", 0, 0, 0.3065], ["Co", "4g", 0, 0.224, 0], ["Sn", "2b", 0, 0.5, 0.5], ["C", "2d", 0.5, 0, 0.5]], "relaxed_in": "r²SCAN", "starting_structure": "a calculated one, made by putting other elements into a structure from the Materials Project or the Crystallography Open Database and relaxing it with the learned potential PET-OMat"}, "values": {"mean_charges_e": {"Y": 1.72, "Co": -0.67, "Sn": -0.65, "C": -1.45}, "mean_basin_volumes_Å3": {"Y": 16.1, "Co": 17.9, "Sn": 26.6, "C": 14.1}}, "ground_state": {"method": "r²SCAN", "program": "our DFT code", "energy_above_hull_meV_per_atom": 120, "magnetic_order": "none"}, "run_times": {"this_property": ["Our DFT code, r²SCAN single point with Bader charges (6 atoms, 768 k-points): 38 s on 4 vCPUs (Intel Xeon)."]}}